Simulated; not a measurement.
{"formula": "GeF3", "space_group": "R-3", "property": "Bader charges", "method": {"name": "r²SCAN, with Bader's analysis of the density", "program": "our DFT code", "known_error": "In our tests on over 100 crystals, our DFT code's and VASP's mean charges of an element differed by 0.01 e in the median, and by about 0.3 e at most, in perchlorates, where our DFT code's match a calculation with all the electrons."}, "notes": ["Sites are numbered by element in the order of the structure's list, and are given only where an element's atoms differ by 0.05 e or more.", "A Bader charge is not an oxidation state: in a salt it's usually smaller, and in an alloy it also counts how the atoms share the space.", "Our own script averages the atoms' charges, and gives any maximum of the density on a bond between two like atoms of a non-metal or metalloid to those atoms.", "The remaining notes are on the crystal's structure and ground state.", "The gap of a halide in r²SCAN is typically 25 to 35% too narrow, by our tests."], "values": {"mean_charges_e": {"Ge": 2.23, "F": -0.74}, "charges_of_unlike_sites_e": {"Ge1": 2.8, "Ge2": 1.65}, "mean_basin_volumes_Å3": {"Ge": 9.9, "F": 14.8}}, "structure": {"cell": {"a": 5.156, "c": 14.161}, "sites": [["Ge", "3a", 0, 0, 0], ["Ge", "3b", 0, 0, 0.5], ["F", "18f", 0.0084, 0.2897, 0.0738]], "relaxed_in": "r²SCAN", "starting_structure": "a calculated one from the Open Quantum Materials Database"}, "ground_state": {"method": "r²SCAN", "program": "our DFT code", "energy_above_hull_meV_per_atom": 14, "magnetic_order": "none"}, "notes_on_the_results": {"notes": ["The remaining notes are on the crystal's structure and ground state.", "The crystal's relaxation began in space group P-1 with 8 atoms in the primitive cell, and ended within 0.03 Å of the higher symmetry of space group R-3."]}, "run_times": {"this_property": ["Our DFT code, r²SCAN single point with Bader charges (8 atoms, 7×7×7 k-mesh): 17 s on 4 vCPUs (AMD EPYC)."]}}